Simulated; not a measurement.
{"material": "amorphous SiO₂/largely crystalline HfO₂ with an oxide layer of 75% V and 25% Mg", "family": "dipole layers between amorphous silica and largely crystalline hafnia", "design": {"dopant": "Mg", "codopant": "V", "share": 75}, "added_cations_1e14_per_cm2": {"Mg": 1.81, "V": 5.44}, "method": "Learned potentials made this structure. NEP89 quenched the two films, and PET-MAD relaxed them, and then, with every mass set to 25 u, melted the middle of the stack at 5000 K, held it at 3200 K for 4.5 ps, cooled it to 1400 K in 9 ps and then to 100 K, and relaxed it. r²SCAN at 500 eV (PAW, Γ point, dipole correction) then relaxed it for up to 12 steps, towards 0.12 eV/Å. Atoms tagged 0 stayed where the potentials put them, and those tagged 2 moved as one body. The undoped stacks' and crystalline oxides' values were calculated beforehand in the DFT code, with the same PAW files. A threshold shift is the vacuum step of a blank, which is the same stack with a layer of HfO₂, less this stack's.", "check_against_measurements": "This method missed its check: for six elements, differences between mean shifts were 0.32 V off, where 0.25 was allowed and predicting no change gives 0.44. That supports a large change's direction, and not its size. The other quantities are unchecked. No measured shift was compared for V.", "limits": "There is no silicon channel, gate metal or fixed charge, and the layer was put at the interface by hand. The potentials have no explicit long-range electrostatics. PET-MAD's energies favour large dipoles more than r²SCAN's do, so it probably exaggerates differences between layers. The slab's free faces can set its gap. The melt's height is fixed by an assumed volume for each oxide, which the added thickness mostly repeats.", "note": "This is one small glass. Its step scatters from glass to glass by 0.6 to 1.2 V, depending on the layer, so only the mean of many is a prediction. A state's shares are as the DFT code divides it among the atoms, and another division would give other shares.", "zero_of_the_shifts": "The blank only adds HfO₂ to HfO₂, which should shift nothing, yet its vacuum step lies 0.26 ± 0.05 V from that of the stack with no layer, for an unknown cause. So the zero of these shifts is unsure by about that much, and those from the blank were mostly more negative than the measured ones. This layer's mean shift is negative from the blank and positive from the stack with no layer, so the calculation doesn't show which way it moves a threshold.", "threshold_shift_of_all_cells_V": {"mean": -0.154, "standard_error": 0.07, "cells": 122, "mean_from_the_stack_with_no_layer": 0.121}, "r2SCAN": {"vacuum_step_hafnia_less_silica_eV": -1.092, "slab_gap_eV": 2.39, "highest_filled_state_shares": {"O": 0.95, "Si": 0.0, "Hf": 0.04, "V": 0.01, "Mg": 0.0}, "lowest_empty_state_shares": {"O": 0.23, "Si": 0.0, "Hf": 0.03, "V": 0.74, "Mg": 0.0}, "threshold_shift_V": -0.831, "largest_force_left_eV_per_angstrom": 0.1, "dopants": {"Mg": {"effective_coordination_number": 4.44, "oxygen_bond_angstrom": 2.022, "share_of_its_oxygens_on_Si": 0.3, "share_of_its_oxygens_on_Hf": 0.5}, "V": {"effective_coordination_number": 3.96, "oxygen_bond_angstrom": 1.725, "share_of_its_oxygens_on_Si": 0.2, "share_of_its_oxygens_on_Hf": 0.68}}, "Si_O_Si_bridges": 43, "oxygens_on_one_Si": 10, "O_O_bonds": 0}, "structure_from_the_learned_potentials": {"cell_angstrom": [10.5, 10.5, 29.0], "elements": "O O O O O Si O Si O O O O Si O Si O Si O Si O O O O Si O Si Si Si O Si O O O Si O Si Si O Si Si O O Si O O Si O Si O O O O O O O Si Si O O O O Si O O O O O O Si O O Si O O O O Hf O Hf Hf Hf Hf O O O O O O O Hf O O O O O O Hf O Hf Hf O O O O O O Hf O O O O Hf O Hf O O O Hf O Hf O O O O Hf O O O O O Hf Hf Hf O O Hf Hf O O Hf O Hf Hf Hf V O O O V O O O O V Mg O Mg O O O O O V O V O V O O", "tags": "1110100010101001100111111110100100011111110100100011001110100000010000101121112222212122212111212212111121221121212122222211221222121111121121121111111111111111111111111", "positions_angstrom": [[4.66, 0.589, 10.671], [2.598, 7.655, 9.563], [5.468, 5.444, 12.16], [7.817, 4.798, 7.786], [1.32, 5.477, 9.862], [1.522, 1.25, 6.036], [5.402, 3.393, 7.529], [4.64, 0.647, 6.167], [4.16, 0.242, 13.207], [2.52, 8.545, 5.216], [4.242, 4.566, 9.675], [1.077, 5.396, 6.516], [4.742, 10.424, 9.163], [9.558, 6.74, 7.747], [8.636, 4.002, 6.63], [9.425, 1.015, 9.082], [1.921, 6.735, 10.649], [3.071, 0.876, 5.921], [10.462, 2.067, 8.389], [5.862, 0.195, 20.351], [5.372, 9.364, 15.278], [7.533, 6.926, 9.29], [1.7, 2.611, 13.98], [0.306, 4.321, 10.338], [0.378, 9.179, 13.434], [0.918, 9.124, 11.934], [4.06, 4.558, 16.492], [1.106, 8.886, 5.933], [9.343, 1.9, 14.065], [4.436, 5.568, 5.534], [0.708, 10.421, 5.473], [0.606, 2.972, 9.535], [4.964, 9.688, 5.533], [10.241, 6.297, 6.328], [1.336, 2.779, 5.43], [6.982, 8.317, 9.941], [4.101, 4.938, 11.289], [8.222, 9.336, 10.094], [3.411, 0.402, 11.747], [9.138, 0.128, 10.425], [3.155, 6.217, 11.532], [9.349, 4.985, 9.942], [2.011, 4.146, 6.062], [0.062, 10.068, 10.95], [1.316, 8.785, 7.559], [4.153, 4.334, 8.014], [2.334, 1.6, 11.649], [5.995, 3.208, 6.005], [0.04, 7.7, 5.55], [4.352, 5.691, 7.155], [0.821, 7.554, 11.482], [8.4, 1.03, 11.557], [7.597, 3.036, 5.899], [9.241, 5.176, 5.661], [3.121, 10.16, 9.084], [2.021, 2.982, 12.458], [5.792, 7.046, 12.609], [9.753, 3.099, 7.371], [6.318, 7.87, 11.344], [5.626, 4.54, 5.14], [3.855, 8.33, 7.454], [4.02, 8.399, 5.825], [4.667, 7.1, 5.088], [5.421, 1.825, 5.401], [1.115, 1.322, 7.58], [5.801, 9.182, 9.207], [2.792, 3.655, 7.415], [5.012, 0.698, 7.751], [2.661, 8.774, 8.477], [3.067, 4.83, 5.02], [3.464, 3.762, 12.195], [8.626, 5.834, 8.716], [6.749, 2.393, 13.408], [3.945, 8.128, 18.144], [2.265, 2.079, 23.978], [1.091, 6.88, 15.573], [4.105, 9.719, 19.757], [7.183, 4.656, 17.737], [7.515, 8.476, 23.551], [2.263, 5.89, 22.456], [0.514, 8.477, 23.554], [0.515, 3.226, 23.553], [7.515, 7.003, 22.163], [4.124, 0.619, 18.301], [0.514, 9.728, 21.969], [9.372, 5.876, 17.017], [0.515, 1.755, 22.164], [5.766, 7.331, 23.977], [0.515, 4.478, 21.971], [7.272, 8.513, 15.094], [9.262, 9.77, 23.925], [10.445, 4.319, 15.376], [2.705, 9.08, 15.06], [5.634, 8.303, 19.855], [9.264, 2.079, 23.977], [1.67, 2.237, 17.198], [4.015, 8.476, 23.555], [7.514, 1.754, 22.163], [0.361, 2.215, 15.412], [5.764, 5.89, 22.455], [7.589, 6.961, 19.109], [0.636, 8.244, 17.918], [6.834, 7.607, 16.828], [9.439, 8.284, 19.893], [2.264, 7.33, 23.98], [9.133, 0.34, 20.364], [5.764, 0.641, 22.453], [9.264, 7.329, 23.979], [8.112, 9.746, 18.193], [2.173, 0.559, 20.179], [4.012, 4.476, 21.972], [0.456, 9.582, 19.834], [7.514, 9.727, 21.968], [2.279, 7.15, 18.636], [4.012, 9.726, 21.97], [4.102, 5.484, 17.902], [2.262, 9.771, 23.928], [2.264, 0.641, 22.454], [0.515, 7.004, 22.164], [9.264, 0.641, 22.452], [5.764, 2.08, 23.978], [5.764, 4.522, 23.93], [8.016, 2.826, 19.657], [2.344, 3.206, 19.652], [7.514, 3.226, 23.554], [4.015, 1.754, 22.165], [2.244, 8.528, 20.048], [4.014, 7.002, 22.167], [7.512, 4.477, 21.97], [2.261, 4.521, 23.931], [7.514, 4.674, 19.82], [9.265, 5.89, 22.455], [7.478, 9.177, 20.019], [2.301, 5.804, 20.27], [5.679, 5.581, 20.18], [0.612, 8.966, 15.36], [5.663, 6.9, 18.366], [9.264, 4.519, 23.927], [5.279, 2.972, 19.439], [8.741, 1.395, 18.561], [5.765, 9.772, 23.927], [0.676, 4.505, 19.875], [8.979, 7.77, 17.838], [4.014, 3.225, 23.555], [8.449, 4.378, 16.589], [2.492, 9.539, 11.747], [2.464, 4.649, 16.057], [1.083, 5.474, 18.086], [1.51, 1.851, 18.819], [4.492, 7.84, 13.222], [9.37, 5.364, 20.287], [4.942, 5.035, 15.28], [0.269, 0.489, 18.429], [7.98, 1.272, 13.289], [3.99, 4.401, 19.955], [10.484, 2.731, 19.225], [6.114, 4.189, 14.044], [7.746, 4.465, 15.132], [6.912, 7.07, 13.771], [7.613, 10.242, 14.015], [4.451, 3.017, 16.879], [9.177, 2.716, 16.872], [0.9, 5.388, 16.263], [0.403, 0.314, 15.792], [4.119, 9.266, 14.192], [0.761, 3.877, 11.851], [5.21, 1.984, 18.107], [6.772, 1.511, 17.694], [9.166, 8.453, 15.824]]}, "structure_after_r2SCAN": {"cell_angstrom": [10.5, 10.5, 29.0], "elements": "O O O O O Si O Si O O O O Si O Si O Si O Si O O O O Si O Si Si Si O Si O O O Si O Si Si O Si Si O O Si O O Si O Si O O O O O O O Si Si O O O O Si O O O O O O Si O O Si O O O O Hf O Hf Hf Hf Hf O O O O O O O Hf O O O O O O Hf O Hf Hf O O O O O O Hf O O O O Hf O Hf O O O Hf O Hf O O O O Hf O O O O O Hf Hf Hf O O Hf Hf O O Hf O Hf Hf Hf V O O O V O O O O V Mg O Mg O O O O O V O V O V O O", "tags": "1110100010101001100111111110100100011111110100100011001110100000010000101121112222212122212111212212111121221121212122222211221222121111121121121111111111111111111111111", "positions_angstrom": [[4.735, 0.562, 10.618], [2.689, 7.66, 9.569], [5.526, 5.559, 12.079], [7.817, 4.798, 7.786], [1.329, 5.519, 9.752], [1.522, 1.25, 6.036], [5.402, 3.393, 7.529], [4.64, 0.647, 6.167], [4.199, 0.361, 13.127], [2.52, 8.545, 5.216], [4.27, 4.606, 9.65], [1.077, 5.396, 6.516], [4.765, 10.395, 9.126], [9.558, 6.74, 7.747], [8.636, 4.002, 6.63], [9.413, 0.999, 9.003], [1.943, 6.734, 10.606], [3.071, 0.876, 5.921], [10.462, 2.067, 8.389], [6.079, 0.364, 20.066], [5.508, 9.498, 15.128], [7.533, 6.914, 9.29], [1.873, 2.624, 13.856], [0.352, 4.357, 10.295], [0.454, 9.271, 13.344], [0.976, 9.16, 11.851], [4.264, 4.722, 16.245], [1.106, 8.886, 5.933], [9.488, 2.089, 13.852], [4.436, 5.568, 5.534], [0.708, 10.421, 5.473], [0.59, 2.969, 9.54], [4.964, 9.688, 5.533], [10.241, 6.297, 6.328], [1.336, 2.779, 5.43], [6.996, 8.334, 9.874], [4.164, 4.985, 11.26], [8.254, 9.326, 10.023], [3.459, 0.447, 11.661], [9.181, 0.106, 10.34], [3.122, 6.176, 11.534], [9.375, 5.0, 9.935], [2.011, 4.146, 6.062], [0.122, 10.06, 10.821], [1.316, 8.785, 7.559], [4.153, 4.334, 8.014], [2.409, 1.661, 11.478], [5.995, 3.208, 6.005], [0.04, 7.7, 5.55], [4.352, 5.691, 7.155], [0.855, 7.584, 11.418], [8.475, 1.035, 11.46], [7.597, 3.036, 5.899], [9.241, 5.176, 5.661], [3.134, 10.164, 9.063], [2.156, 3.021, 12.345], [5.819, 7.159, 12.553], [9.753, 3.099, 7.371], [6.275, 7.982, 11.265], [5.626, 4.54, 5.14], [3.855, 8.33, 7.454], [4.02, 8.399, 5.825], [4.667, 7.1, 5.088], [5.421, 1.825, 5.401], [1.115, 1.322, 7.58], [5.838, 9.171, 9.088], [2.792, 3.655, 7.415], [5.012, 0.698, 7.751], [2.661, 8.774, 8.477], [3.067, 4.83, 5.02], [3.624, 3.754, 12.14], [8.626, 5.834, 8.716], [6.872, 2.536, 13.248], [4.136, 8.274, 17.889], [2.491, 2.284, 23.709], [1.279, 7.005, 15.293], [4.319, 9.892, 19.489], [7.39, 4.811, 17.464], [7.74, 8.682, 23.282], [2.489, 6.095, 22.186], [0.74, 8.683, 23.284], [0.74, 3.431, 23.284], [7.741, 7.208, 21.894], [4.33, 0.773, 18.019], [0.74, 9.933, 21.7], [9.602, 6.006, 16.783], [0.741, 1.96, 21.894], [5.991, 7.537, 23.708], [0.741, 4.683, 21.701], [7.423, 8.658, 14.949], [9.488, 9.976, 23.655], [10.658, 4.458, 15.101], [2.821, 9.259, 15.026], [5.825, 8.462, 19.61], [9.489, 2.284, 23.708], [1.896, 2.365, 16.937], [4.241, 8.681, 23.285], [7.739, 1.959, 21.894], [0.501, 2.336, 15.256], [5.989, 6.095, 22.186], [7.786, 7.099, 18.884], [0.816, 8.423, 17.632], [6.992, 7.744, 16.638], [9.644, 8.456, 19.662], [2.49, 7.535, 23.71], [9.345, 0.532, 20.095], [5.989, 0.846, 22.183], [9.49, 7.535, 23.709], [8.313, 9.874, 17.941], [2.398, 0.738, 19.906], [4.238, 4.681, 21.703], [0.653, 9.758, 19.587], [7.74, 9.932, 21.698], [2.473, 7.326, 18.377], [4.238, 9.931, 21.701], [4.298, 5.614, 17.667], [2.488, 9.976, 23.658], [2.489, 0.846, 22.184], [0.74, 7.21, 21.895], [9.49, 0.847, 22.183], [5.99, 2.286, 23.709], [5.989, 4.727, 23.66], [8.22, 3.016, 19.39], [2.562, 3.373, 19.393], [7.74, 3.431, 23.284], [4.24, 1.959, 21.895], [2.435, 8.703, 19.778], [4.24, 7.208, 21.898], [7.738, 4.682, 21.701], [2.487, 4.726, 23.661], [7.752, 4.865, 19.565], [9.49, 6.096, 22.185], [7.659, 9.342, 19.777], [2.518, 5.989, 20.004], [5.891, 5.733, 19.916], [0.747, 9.093, 15.277], [5.838, 7.041, 18.151], [9.489, 4.725, 23.657], [5.463, 3.11, 19.143], [8.94, 1.572, 18.315], [5.99, 9.977, 23.657], [0.905, 4.675, 19.611], [9.17, 7.904, 17.635], [4.24, 3.431, 23.285], [8.656, 4.554, 16.33], [2.547, 9.588, 11.688], [2.676, 4.787, 15.802], [1.306, 5.63, 17.823], [1.73, 2.013, 18.567], [4.51, 7.933, 13.162], [9.609, 5.542, 20.0], [5.147, 5.266, 15.06], [0.489, 0.654, 18.18], [8.108, 1.416, 13.165], [4.205, 4.559, 19.687], [10.711, 2.9, 18.967], [6.3, 4.331, 13.87], [7.974, 4.663, 14.858], [7.01, 7.232, 13.633], [7.757, 10.445, 13.981], [4.698, 3.172, 16.571], [9.381, 2.897, 16.652], [1.104, 5.521, 15.999], [0.422, 0.445, 15.62], [4.208, 9.394, 14.114], [0.913, 3.963, 11.783], [5.424, 2.131, 17.81], [6.999, 1.654, 17.429], [9.317, 8.521, 15.621]]}, "run_times": ["melt and quench of 2 cells with the learned potential PET-MAD, 64 runs (169 atoms): 4,422 to 5,879 s each on 4 vCPUs (AMD EPYC).", "r²SCAN relaxation, 128 runs (169 atoms): 109 to 1,428 s each on 16 vCPUs (AMD EPYC, Intel Xeon).", "HSE06 single point, 4 runs (169 atoms): 686 to 1,022 s each on 16 vCPUs (AMD EPYC)."]}